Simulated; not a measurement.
{"formula": "Pd3Tl2Se2", "space_group": "R-3m", "property": "Bader charges", "method": {"name": "r²SCAN, with Bader's analysis of the density", "program": "our DFT code", "known_error": "In our tests on over 100 crystals, our DFT code's and VASP's mean charges of an element differed by 0.01 e in the median, and by about 0.3 e at most, in perchlorates, where our DFT code's match a calculation with all the electrons."}, "notes": ["A Bader charge is not an oxidation state: in a salt it's usually smaller, and in an alloy it also counts how the atoms share the space.", "Our own script averages the atoms' charges, and gives any maximum of the density on a bond between two like atoms of a non-metal or metalloid to those atoms.", "Electrons between the atoms, as in an electride, count as an atom's unless the density has a maximum there.", "The values leave out spin–orbit coupling."], "structure": {"cell": {"a": 5.844, "c": 15.101}, "sites": [["Pd", "9d", 0.5, 0, 0.5], ["Tl", "3a", 0, 0, 0], ["Tl", "3b", 0, 0, 0.5], ["Se", "6c", 0, 0, 0.2854]], "relaxed_in": "r²SCAN", "starting_structure": "a calculated one from the Materials Project"}, "values": {"mean_charges_e": {"Pd": -0.05, "Tl": 0.48, "Se": -0.41}, "mean_basin_volumes_Å3": {"Pd": 17.7, "Tl": 23.6, "Se": 24.3}}, "ground_state": {"method": "r²SCAN", "program": "our DFT code", "energy_above_hull_meV_per_atom": 0, "magnetic_order": "none"}, "run_times": {"this_property": ["Our DFT code, r²SCAN single point with Bader charges (7 atoms, 9×9×9 k-mesh): 15 s on 4 vCPUs (AMD EPYC)."]}}